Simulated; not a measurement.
{"formula": "BaIrGa", "space_group": "P4/nmm", "property": "Bader charges", "method": {"name": "r²SCAN+rVV10, with Bader's analysis of the density", "program": "our DFT code", "known_error": "In our tests on over 100 crystals, our DFT code's and VASP's mean charges of an element differed by 0.01 e in the median, and by about 0.3 e at most, in perchlorates, where our DFT code's match a calculation with all the electrons."}, "notes": ["A Bader charge is not an oxidation state: in a salt it's usually smaller, and in an alloy it also counts how the atoms share the space.", "Our own script averages the atoms' charges, and gives any maximum of the density on a bond between two like atoms of a non-metal or metalloid to those atoms.", "Electrons between the atoms, as in an electride, count as an atom's unless the density has a maximum there.", "The values leave out spin–orbit coupling."], "caution": "The crystal's structure or ground state is in some doubt; see the notes after the results.", "structure": {"origin_choice": 2, "cell": {"a": 4.424, "c": 8.009}, "sites": [["Ba", "2c", 0.25, 0.25, 0.3036], ["Ir", "2a", 0.75, 0.25, 0], ["Ga", "2c", 0.25, 0.25, 0.8497]], "relaxed_in": "r²SCAN+rVV10", "starting_structure": "a calculated one from the Alexandria database"}, "values": {"mean_charges_e": {"Ba": 1.14, "Ir": -1.01, "Ga": -0.13}, "mean_basin_volumes_Å3": {"Ba": 31.9, "Ir": 22.6, "Ga": 23.9}}, "ground_state": {"method": "r²SCAN+rVV10", "program": "our DFT code", "energy_above_hull_meV_per_atom": 1, "magnetic_order": "none"}, "notes_on_the_results": {"notes": ["The remaining notes are on the crystal's structure and ground state.", "The ground state's bands, in r²SCAN+rVV10, touch or overlap only slightly, and that functional can close a real gap.", "Spin–orbit coupling takes the ground state's density of states at the Fermi level from 0.09 to 0.19 per eV per atom."]}, "run_times": {"this_property": ["Our DFT code, r²SCAN+rVV10 single point with Bader charges (6 atoms, 576 k-points): 26 s on 4 vCPUs (AMD EPYC)."]}}